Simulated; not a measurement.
{"formula": "CaBPO5", "space_group": "P3_121", "property": "Raman spectrum", "method": {"name": "harmonic modes at Γ, from force constants, Born charges and Raman tensors by perturbation theory in r²SCAN, with Placzek's formula for a powder's areas at 532 nm and 300 K, off resonance", "program": "The DFT code, with our own scripts for the modes, their symmetries and their areas", "known_error": "In our tests on 40 insulators, half of 110 measured Raman lines were met within 1.4%, and nine in ten within 7%; none of those crystals had an imaginary mode at Γ."}, "notes": ["Strongest means of largest area. Widths aren't calculated, and a narrow line may stand taller.", "Only a few kinds of bond are examined in naming a mode's motion, so it may also stretch others.", "The remaining notes are on the crystal's structure and ground state.", "The gap in r²SCAN is typically 20 to 30% too narrow, by our tests."], "caution": "Some of these results are doubtful; see the notes after them.", "structure": {"cell": {"a": 6.623, "c": 6.723}, "sites": [["Ca", "3a", 0.3982, 0, "1/3"], ["B", "3a", 0.8977, 0, "1/3"], ["P", "3b", 0.4186, 0, "5/6"], ["O", "3b", 0.9521, 0, "5/6"], ["O", "6c", 0.1368, 0.6033, 0.3193], ["O", "6c", 0.158, 0.3502, 0.0403]], "relaxed_in": "r²SCAN", "starting_structure": "a calculated one from the Materials Project"}, "values": {"lines_allowed_by_symmetry": 33, "strongest_line_cm-1": null, "strongest_line_percent_of_area": null, "strongest_line_efficiency_1e-9_per_cm_per_sr": null, "total_efficiency_1e-9_per_cm_per_sr": null, "lines": [{"frequency_cm-1": 61, "symmetry": "E", "area_percent_of_strongest": null, "kinetic_energy_and_motion": "O 86%"}, {"frequency_cm-1": 118, "symmetry": "E", "area_percent_of_strongest": null, "kinetic_energy_and_motion": "Ca 95%"}, {"frequency_cm-1": 137, "symmetry": "A1", "area_percent_of_strongest": null, "kinetic_energy_and_motion": "Ca 98%"}, {"frequency_cm-1": 142, "symmetry": "E", "area_percent_of_strongest": null, "kinetic_energy_and_motion": "Ca 82%"}, {"frequency_cm-1": 182, "symmetry": "E", "area_percent_of_strongest": null, "kinetic_energy_and_motion": "O 82%"}, {"frequency_cm-1": 228, "symmetry": "E", "area_percent_of_strongest": null, "kinetic_energy_and_motion": "O 59%, Ca 25%, P 16%"}, {"frequency_cm-1": 239, "symmetry": "A1", "area_percent_of_strongest": null, "kinetic_energy_and_motion": "O 99%"}, {"frequency_cm-1": 256, "symmetry": "E", "area_percent_of_strongest": null, "kinetic_energy_and_motion": "Ca 52%, O 41%"}, {"frequency_cm-1": 269, "symmetry": "A1", "area_percent_of_strongest": null, "kinetic_energy_and_motion": "O 81%, P 17%"}, {"frequency_cm-1": 279, "symmetry": "E", "area_percent_of_strongest": null, "kinetic_energy_and_motion": "O 76%, P 18%"}, {"frequency_cm-1": 285, "symmetry": "E", "area_percent_of_strongest": null, "kinetic_energy_and_motion": "O 89%"}, {"frequency_cm-1": 375, "symmetry": "A1", "area_percent_of_strongest": null, "kinetic_energy_and_motion": "O 88%"}, {"frequency_cm-1": 381, "symmetry": "E", "area_percent_of_strongest": null, "kinetic_energy_and_motion": "O 87%"}, {"frequency_cm-1": 408, "symmetry": "E", "area_percent_of_strongest": null, "kinetic_energy_and_motion": "O 89%"}, {"frequency_cm-1": 418, "symmetry": "A1", "area_percent_of_strongest": null, "kinetic_energy_and_motion": "O 94%"}, {"frequency_cm-1": 467, "symmetry": "E", "area_percent_of_strongest": null, "kinetic_energy_and_motion": "O 85%"}, {"frequency_cm-1": 515, "symmetry": "E", "area_percent_of_strongest": null, "kinetic_energy_and_motion": "O 79%, P 19%"}, {"frequency_cm-1": 524, "symmetry": "A1", "area_percent_of_strongest": null, "kinetic_energy_and_motion": "O 58%, P 42%"}, {"frequency_cm-1": 551, "symmetry": "E", "area_percent_of_strongest": null, "kinetic_energy_and_motion": "O 64%, P 19%, B 17%"}, {"frequency_cm-1": 586, "symmetry": "E", "area_percent_of_strongest": null, "kinetic_energy_and_motion": "O 69%, P 24%"}, {"frequency_cm-1": 652, "symmetry": "E", "area_percent_of_strongest": null, "kinetic_energy_and_motion": "O 87%"}, {"frequency_cm-1": 676, "symmetry": "A1", "area_percent_of_strongest": null, "kinetic_energy_and_motion": "O 99%"}, {"frequency_cm-1": 757, "symmetry": "E", "area_percent_of_strongest": null, "kinetic_energy_and_motion": "O 58%, B 34%"}, {"frequency_cm-1": 869, "symmetry": "E", "area_percent_of_strongest": null, "kinetic_energy_and_motion": "B 64%, O 35%; stretches B–O"}, {"frequency_cm-1": 911, "symmetry": "E", "area_percent_of_strongest": null, "kinetic_energy_and_motion": "O 77%, P 23%; stretches P–O"}, {"frequency_cm-1": 973, "symmetry": "E", "area_percent_of_strongest": null, "kinetic_energy_and_motion": "O 66%, B 24%; stretches B–O and P–O"}, {"frequency_cm-1": 974, "symmetry": "A1", "area_percent_of_strongest": null, "kinetic_energy_and_motion": "O 53%, B 47%"}, {"frequency_cm-1": 1050, "symmetry": "E", "area_percent_of_strongest": null, "kinetic_energy_and_motion": "O 54%, B 35%"}, {"frequency_cm-1": 1057, "symmetry": "A1", "area_percent_of_strongest": null, "kinetic_energy_and_motion": "O 62%, B 35%; stretches B–O"}, {"frequency_cm-1": 1095, "symmetry": "A1", "area_percent_of_strongest": null, "kinetic_energy_and_motion": "O 64%, P 32%; stretches P–O"}, {"frequency_cm-1": 1114, "symmetry": "E", "area_percent_of_strongest": null, "kinetic_energy_and_motion": "O 50%, B 30%, P 20%; stretches P–O"}, {"frequency_cm-1": 1179, "symmetry": "E", "area_percent_of_strongest": null, "kinetic_energy_and_motion": "O 55%, P 31%; stretches P–O"}, {"frequency_cm-1": 1225, "symmetry": "E", "area_percent_of_strongest": null, "kinetic_energy_and_motion": "O 50%, B 31%, P 18%; stretches B–O and P–O"}], "optical_modes_by_where_symmetry_allows_them": {"Raman": "10A1", "infrared": "13A2", "Raman and infrared": "23E"}, "mean_electronic_permittivity": 2.79}, "ground_state": {"method": "r²SCAN", "program": "dft", "energy_above_hull_meV_per_atom": 0, "magnetic_order": "none"}, "notes_on_the_results": {"notes": ["By the unsettled areas, the line of largest area, at 974 cm⁻¹ and of symmetry A1, has an efficiency of 18.4 × 10⁻⁹ per cm and steradian, and 14% of the area of all the transverse lines. Together, they have 127 × 10⁻⁹ per cm and steradian.", "The line at 1095 cm⁻¹ is 83% as strong as the strongest, so a small error could make them change places.", "No strongest line or area counts as a value, since the structure is unstable as calculated.", "In the vibration at 974 cm⁻¹, with the largest move of an atom taken as 0.1 Å, the first-order changes of length include −0.05 to +0.07 Å for B–O (1.42 to 1.52 Å long, and changing most at 1.42), −0.05 to −0.03 Å for P–O (1.50 to 1.58 Å long, and changing most at 1.58) and −0.01 to +0.03 Å for Ca–O (2.32 to 2.73 Å long, and changing most at 2.57).", "For the three strongest lines by the unsettled areas, the sites with at least 15% of the kinetic energy are: B (47%), O3 (30%) and O2 (17%) in the A1 line at 974 cm⁻¹; O2 (56%) and P (32%) in the A1 line at 1095 cm⁻¹; O3 (41%), O2 (29%) and O1 (17%) in the E line at 61 cm⁻¹. An element's sites are numbered in the structure's order.", "An imaginary frequency means that in r²SCAN the crystal would distort along that vibration. Moving the atoms along the vibration at 117i cm⁻¹ would lower the space group to P3_1.", "Polar modes are given at their transverse frequencies, with only the Raman area that is scattered within about 15 cm⁻¹ of those. Their longitudinal and oblique waves scatter at other frequencies, up to 1278 cm⁻¹, and are left out of the lines, the total and the shares.", "An imaginary mode, A2 at 117i cm⁻¹, isn't Raman-active, and so isn't among the lines.", "Its harmonic spectrum, by frozen waves, has a mode of 117i cm⁻¹ at Γ, so the crystal may distort at 0 K, and all of this is for the undistorted structure."]}, "run_times": {"this_property": ["r²SCAN DFPT Γ-point phonons, permittivity and Born charges with their ground state (24 atoms, 48 k-points, further k-points of its own for the field's response): 45 s on 16 vCPUs (AMD EPYC).", "r²SCAN DFPT Raman tensors and χ⁽²⁾ with their ground state (24 atoms, 3×3×3 k-mesh, further k-points of its own for the field's response): 35 s on 16 vCPUs (AMD EPYC).", "Together these used 21 vCPU-minutes."]}}